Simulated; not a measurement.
{"formula": "Nd5Ga3", "space_group": "I4/mcm", "property": "surface energy and work function", "of": {"face": "(1 0 1)", "termination": "half a plane of Nd, with Nd at 0.18 Å and Ga at 0.80 Å beneath it as cut"}, "method": {"name": "r²SCAN on a slab", "program": "our DFT code", "known_error": "In our r²SCAN tests on four faces of Fe and Ni, work functions were 0.25 to 1.0 eV too low, and Fe's mean surface energy matched measurement; other magnets' are untested."}, "notes": ["The slab was started in the crystal's magnetic order, and no other was tried at the face.", "The surface stress is rough: in our test on one face of a metal, it went from 0.8 to 1.9 N/m with the mesh and the thickness.", "The cut leaves half of one plane on each side, and a face that ends in a whole plane can have very different values.", "The cut breaks 18.4 Nd–Nd (3.40 to 4.04 Å), 16.8 Nd–Ga (3.16 to 3.65 Å) and 1.5 Ga–Ga (2.59 Å) bonds per nm², for the two new faces together.", "The slab is bare and stoichiometric. A learned potential (PET-OMat) chose its cut and starting positions, from which r²SCAN relaxed it, with its middle held. A reconstruction may have been missed, and no other thickness was tried.", "The remaining notes are on the crystal's structure and ground state.", "Nd is calculated as trivalent, with its 4f electrons held in the core, so their moment and levels are left out. Its PAW file is pslibrary's, regenerated with an added f projector that was set by agreement with VASP."], "caution": "Some of these results are doubtful; see the notes after them.", "structure": {"cell": {"a": 7.877, "c": 14.591}, "sites": [["Nd", "4c", 0, 0, 0], ["Nd", "16l", 0.1747, 0.6747, 0.1486], ["Ga", "4a", 0, 0, 0.25], ["Ga", "8h", 0.3839, 0.8839, 0]], "relaxed_in": "r²SCAN", "starting_structure": "a calculated one from the Materials Project", "slab": {"atoms": 64, "thickness_A": 13.9, "surface_cell": {"a": 9.18, "b": 14.43, "gamma": 99.6}}}, "values": {"surface_energy_J_per_m2": 1.0, "work_function_eV": 2.83, "tensile_surface_stress_averaged_over_directions_N_per_m": 0.8, "outer_atoms_move_out_from_slab_middle_A": {"Nd": -0.24}}, "ground_state": {"method": "r²SCAN", "program": "our DFT code", "energy_above_hull_meV_per_atom": 14, "magnetic_order_without_4f_moments": "ferromagnetic", "kind_of_order_is_decided_in_this_method": false}, "notes_on_the_results": {"notes": ["Those differ slightly, which adds to the error of any difference between the runs, and can by itself fail a check.", "Another cut of this face gives 1.01 J/m², as the mean of its two sides.", "The remaining notes are on the crystal's structure and ground state.", "The crystal lies 14 meV per atom above another structure of this formula, one built by analogy with a form of Pr₅Ga₃, in space group P4/ncc.", "The magnetic order is undecided, since the lowest states are too close to rank with confidence. DFT often gives a metal weak moments, outside its 4f shells, that the real one lacks, so this one's may not be real. In the real crystal, ordered 4f spins can induce such weak moments, and set their order."]}, "run_times": {"this_property": ["The learned potential PET-OMat, first guess at the structure, which DFT may not use (16 atoms): 7 s on 4 vCPUs (AMD EPYC).", "The learned potential PET-OMat, screening and relaxations of candidate slabs, 3 runs (at most 96 atoms): from 85 s (1 face) to 3.6 min (13 faces) on 16 vCPUs, summing to 6.6 min.", "Our DFT code, r²SCAN relaxation in a fixed cell, with its SCF unconverged (32 atoms, 25 k-points, spin-polarised, cell with vacuum): 9.1 min on 16 vCPUs (AMD EPYC).", "Our DFT code, r²SCAN relaxation in a fixed cell (32 atoms, 25 k-points, spin-polarised, cell with vacuum, 5 steps): 53 min on 32 vCPUs (AMD EPYC).", "Our DFT code, r²SCAN single point (32 atoms, 49 k-points, spin-polarised, cell with vacuum): 10 min on 16 vCPUs (AMD EPYC).", "Our DFT code, r²SCAN single point, 10 runs (spin-polarised): from 3.2 min (16 atoms, 441 k-points) to 16 min (64 atoms, 18 k-points, cell with vacuum) on 16 vCPUs (AMD EPYC), summing to 82 min.", "Our DFT code, r²SCAN relaxation in a fixed cell, 6 runs (spin-polarised, cell with vacuum): from 1.8 min (32 atoms, 25 k-points, 6 steps) to 14 min (64 atoms, 12 k-points, 7 steps) on 16 vCPUs (AMD EPYC), summing to 40 min.", "Together these used 68 vCPU-hours.", "These runs were for 6 cuts of its faces together."]}}